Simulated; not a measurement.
{"formula": "LiBeAs", "space_group": "P4/nmm", "property": "dielectric response", "method": {"name": "r²SCAN perturbation theory, at 0 K", "program": "dft", "known_error": "In our tests against measurements, in r²SCAN, electronic permittivities of main-group and closed-shell compounds were typically 4% too high (65 crystals), and static ones under 20 were 4% off (85, mostly measured at room temperature)."}, "notes": ["In our tests on crystals that have gaps under 1.5 eV and no Pb or Bi, the electronic permittivity was up to 40% off.", "The indices and the reflectance, at normal incidence, hold well below the gap and above the vibrations, and the polarisability is by Clausius and Mossotti's relation. A single permittivity is a mean over directions, and the single index and the reflectance follow from the mean electronic permittivity. The principal indices are listed lowest first, and the birefringence is their spread.", "Tensors have x along a and y in the plane of a and b, and a Born tensor is that of the atom at its site's listed position, with a row for each direction of the field.", "The listed frequencies are harmonic, at Γ and transverse, with each degenerate set given once. Stability away from Γ wasn't calculated.", "The remaining notes are on the crystal's structure and ground state.", "The gap in r²SCAN is typically 20 to 30% too narrow, by our tests."], "caution": "Some of these results are doubtful; see the notes after them.", "structure": {"origin_choice": 2, "cell": {"a": 3.738, "c": 6.193}, "sites": [["Li", "2c", 0.25, 0.25, 0.3494], ["Be", "2a", 0.75, 0.25, 0], ["As", "2c", 0.25, 0.25, 0.7776]], "relaxed_in": "r²SCAN", "starting_structure": "a measured one from the Crystallography Open Database"}, "values": {"static_permittivity": 15.1, "electronic_permittivity": 8.09, "ionic_permittivity": 7.05, "refractive_index": 2.84, "principal_refractive_indices": [2.626, 2.948, 2.948], "birefringence": 0.322, "reflectance_below_the_gap": 0.23, "electronic_polarisability_Å3_per_formula_unit": 7.26, "static_permittivity_tensor": [[16.9, 0, 0], [0, 16.9, 0], [0, 0, 11.7]], "electronic_permittivity_tensor": [[8.69, 0, 0], [0, 8.69, 0], [0, 0, 6.9]], "born_charges_e": [{"site": "Li", "mean": 1.28, "tensor": [[1.22, 0, 0], [0, 1.22, 0], [0, 0, 1.39]]}, {"site": "Be", "mean": 1.16, "tensor": [[1.54, 0, 0], [0, 1.54, 0], [0, 0, 0.4]]}, {"site": "As", "mean": -2.44, "tensor": [[-2.76, 0, 0], [0, -2.76, 0], [0, 0, -1.78]]}], "infrared_active_frequencies_cm-1": [215, 282, 369, 570], "permittivity_that_each_adds": [3.36, 1.59, 2.1, 0.01], "other_optical_frequencies_cm-1": [123, 206, 250, 324, 422, 425], "highest_polar_longitudinal_frequency_cm-1": 570}, "ground_state": {"method": "r²SCAN", "program": "dft", "energy_above_hull_meV_per_atom": 0, "magnetic_order": "none"}, "notes_on_the_results": {"notes": ["The k-mesh may be coarse for the vibrations. It wasn't refined further, since a small error in their forces would change the static permittivity by under 4%.", "Of the 7.05 that the ions add to the mean permittivity, 3.36 comes from the vibration at 215 cm⁻¹ (kinetic energy 92% Li), 2.10 from that at 369 cm⁻¹ (88% Be and 12% As) and 1.59 from that at 282 cm⁻¹ (88% Li and 11% As). The polar vibrations' mean frequency, weighted by what each adds and taken over inverse squares, is 255 cm⁻¹.", "The lowest optical vibration's kinetic energy is 89% As, and the highest one's 89% Be.", "The structure's symmetry forbids piezoelectricity.", "The remaining notes are on the crystal's structure and ground state.", "Learned potentials relaxed some other structures of this formula and put them higher, and DFT didn't calculate them, so one may still be lower."]}, "run_times": {"this_property": ["r²SCAN DFPT Γ-point phonons, permittivity and Born charges with their ground state (6 atoms, 150 k-points, 600-point k-mesh for the density and further k-points of its own for the field's response): 45 s on 4 vCPUs (AMD EPYC)."]}}